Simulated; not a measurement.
{"formula": "RbAcS2", "space_group": "R-3m", "property": "refractive index and optical absorption", "method": {"name": "r²SCAN+rVV10 by independent particles, moved to HSE06's gap, without excitons, local fields, phonons or spin–orbit coupling", "program": "dft", "known_error": "In our tests on 54 crystals with direct gaps over 1.2 eV, it missed the refractive index measured below the gap by 3% on average, while Abbe numbers were about a quarter too high, and absorption near the edge was often only half the measured."}, "notes": ["The onsets share the error of HSE06's gap. In our tests on 150 semiconductors to which it gave 1 to 4 eV, HSE06 missed the measured gap by 0.3 eV on average, and was up to about 1 eV too narrow in ionic ones.", "Coordinates of k are in the reciprocal axes of the conventional cell.", "The remaining notes are on the crystal's structure and ground state.", "The gap in r²SCAN+rVV10 is typically 20 to 30% too narrow, by our tests."], "caution": "Some of these results are doubtful; see the notes after them.", "structure": {"cell": {"a": 4.436, "c": 22.874}, "sites": [["Rb", "3a", 0, 0, 0], ["Ac", "3b", 0, 0, 0.5], ["S", "6c", 0, 0, 0.2357]], "relaxed_in": "r²SCAN+rVV10", "starting_structure": "a calculated one from the Alexandria database"}, "values": {"refractive_index_at_long_wavelengths": 2.05, "electronic_permittivity": 4.22, "refractive_index_at_589_nm": 2.13, "refractive_index_at_589_nm_by_polarisation": {"across c": 2.17, "along c": 2.06}, "birefringence_at_long_wavelengths": 0.086, "birefringence_at_589_nm": 0.103, "abbe_number": 18, "onset_of_direct_absorption_at_1_per_μm_eV": 3.87, "onset_above_band_gap_eV": 0.12, "onset_of_direct_absorption_at_10_per_μm_eV": 4.03, "direct_absorption_at_589_nm_per_μm": 0, "efficiency_of_an_ideal_solar_cell_0.5_μm_thick_by_direct_absorption_percent": 0.1}, "ground_state": {"method": "r²SCAN+rVV10", "program": "dft", "energy_above_hull_meV_per_atom": 0, "magnetic_order": "none"}, "notes_on_the_results": {"notes": ["Every transition is moved up by 0.62 eV, which makes the least direct gap 3.86 eV, as in HSE06. The band gap in HSE06 is 3.75 eV, and without phonons nothing is absorbed between the two.", "The transition across r²SCAN+rVV10's least direct gap, at the zone-boundary point k = (0, 0.5, 1), is allowed: its Kane energy 2|p|²/m is 1.42 eV, as a mean over polarisations (2.1 across c and 0.00 along c). Another strong transition lies only 0.05 eV higher, and isn't counted.", "The polarisations' onsets lie close together: their spread, from where one reaches 1 per μm to where all do, is 0.04 eV.", "Up to 11 eV, the mean ε₂, smoothed by 0.1 eV, has peaks of 4.0 at 5.0 eV, 6.4 at 7.6 eV and 3.7 at 9.9 eV.", "Spin–orbit coupling, which is left out, narrows the least direct gap by 0.13 eV, and may move the onsets by as much."]}, "run_times": {"this_property": ["HSE06 single point with band energies (4 atoms, 49 k-points, bands at 4 k-points): 10 s on 16 vCPUs (AMD EPYC).", "r²SCAN+rVV10 single point with independent-particle optics, 2 runs (4 atoms, 196 k-points): 7 s (1 k-point for the optics, 22 empty bands) and 2.2 min (36 empty bands, k·p interpolation between the k-points) on 4 vCPUs (AMD EPYC).", "Together these used 12 vCPU-minutes."]}}